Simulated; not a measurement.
{"formula": "LaP2", "space_group": "Cc", "property": "surface energy and band edges", "of": {"face": "(0 2 1)", "terminations": ["La, with P at 0.24 Å beneath it as cut", "LaP, with La at 0.14 Å beneath it as cut"]}, "method": {"name": "r²SCAN on a slab", "program": "dft"}, "notes": ["The cut breaks 18.5 La–P (2.99 to 3.25 Å) and 0.8 P–P (2.21 Å) bonds per nm², besides 1.7 La–La (3.87 Å) and 0.8 La–P (3.51 Å) contacts, for the two new faces together.", "The slab's two sides differ, so its energy and stress are their means, and any pair of numbers is in the order of the terminations.", "The slab is bare and stoichiometric. A learned potential (PET-OMat) chose its cut."], "caution": "Some of these results are doubtful; see the notes after them.", "values": {"mean_surface_energy_J_per_m2": null, "ionisation_energy_eV": null, "electron_affinity_eV": null}, "structure": {"cell": {"a": 12.598, "b": 14.034, "c": 8.881, "beta": 134.65}, "sites": [["La", "4a", 0, 0.0376, 0], ["La", "4a", 0.1036, 0.4572, 0.9107], ["La", "4a", 0.1766, 0.2279, 0.7529], ["La", "4a", 0.3802, 0.1919, 0.5569], ["P", "4a", 0.0639, 0.1332, 0.3556], ["P", "4a", 0.2046, 0.3794, 0.3185], ["P", "4a", 0.294, 0.1289, 0.1459], ["P", "4a", 0.3135, 0.0346, 0.9538], ["P", "4a", 0.3213, 0.3722, 0.6552], ["P", "4a", 0.3954, 0.3691, 0.105], ["P", "4a", 0.4619, 0.2443, 0.3068], ["P", "4a", 0.4652, 0.1152, 0.9607]], "relaxed_in": "r²SCAN", "starting_structure": "a measured one from the Crystallography Open Database", "slab": {"atoms": 120, "thickness_A": 23.5, "surface_cell": {"a": 9.44, "b": 12.6, "gamma": 90.4}}}, "ground_state": {"method": "r²SCAN", "program": "dft", "energy_above_hull_meV_per_atom": 0, "magnetic_order": "none"}, "notes_on_the_results": {"notes": ["As cut, the slab has an electric field inside, from a polar cut or from charge that passes between its sides, and it wasn't relaxed. Another termination of this face needn't have one. Such a field tilts a slab's levels, and makes its energy depend on its thickness. So its figures are unreliable, and none is given as a value.", "The remaining notes are on the crystal's structure and ground state.", "At its size, the gap in r²SCAN is typically 20 to 40% too narrow, by our tests, and can be under half the real one."], "on_the_method": {"known_error": "None applies, since it gives no value."}}, "run_times": {"this_property": ["The learned potential PET-OMat, first guess at the structure, which DFT may not use (24 atoms): 8 s on 4 vCPUs (AMD EPYC).", "The learned potential PET-OMat, screening and relaxations of candidate slabs, 5 runs: from 61 s (at most 128 atoms, 1 face) to 4.6 min (at most 128 atoms, 12 faces) on 16 vCPUs, summing to 11 min.", "r²SCAN single point, 31 runs: from 20 s (48 atoms, 4 k-points, cell with vacuum) to 5.7 min (72 atoms, 42 k-points, cell with vacuum) on 16 vCPUs (AMD EPYC), summing to 79 min.", "r²SCAN single point, 5 runs (cell with vacuum): from 5.5 min (120 atoms, 30 k-points) to 9.9 min (144 atoms, 24 k-points) on 32 vCPUs (AMD EPYC), summing to 36 min.", "r²SCAN relaxation in a fixed cell, 10 runs (cell with vacuum): from 84 s (48 atoms, 9 k-points, 8 steps) to 9.0 min (96 atoms, 6 k-points, 14 steps) on 16 vCPUs (AMD EPYC), summing to 45 min.", "r²SCAN single point with band energies, 3 runs (cell with vacuum): from 3.2 min (72 atoms, 16 k-points, bands at 20 k-points) to 8.6 min (144 atoms, 6 k-points, bands at 14 k-points) on 16 vCPUs (AMD EPYC), summing to 20 min.", "r²SCAN single point with band energies, 2 runs (24 atoms, bands at 1 k-point): 39 s (3×3×3 k-mesh) and 55 s (36 k-points) on 4 vCPUs (AMD EPYC).", "r²SCAN single point with band energies (120 atoms, 30 k-points, bands at 14 k-points, cell with vacuum): 7.2 min on 32 vCPUs (AMD EPYC).", "HSE06 single point with band energies (24 atoms, 3×3×3 k-mesh, bands at 1 k-point): 44 s on 32 vCPUs (AMD EPYC).", "HSE06 single point, 2 runs (cell with vacuum): 63 min (72 atoms, 6 k-points) and 2.4 h (96 atoms, 4 k-points) on 32 vCPUs.", "HSE06 single point, 2 runs (48 atoms, cell with vacuum): 22 min (4 k-points) and 90 min (9 k-points) on 16 vCPUs (AMD EPYC).", "Together these used 204 vCPU-hours.", "These runs were for 8 cuts of its faces together."]}}